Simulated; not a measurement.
{"series": "Ions by the loss of L from ScCl3L (L neutral), in the gas", "what_changes": "the ligand L", "about": "These values are gathered from the members' own records, and the series may have further members that aren't given here. A pair of members is compared in the methods that have both. The methods disagree on it if two put it in opposite orders, each by more than any stated margin, and it's otherwise too close to tell if one is within that margin. Signs are counted likewise. A percentage is null where the mean size is within the margin. Agreement between methods doesn't show that they're right.", "quantities": [{"quantity": "the threshold at 0 K of dissociative ionisation, in eV", "methods_and_checks": ["A threshold is the least energy that an electron has to bring for the parts at rest, with no barrier or resonance calculated, and a negative one means that the step gives out energy. Single points in PySCF, in a triple-zeta basis with diffuse functions (quadruple zeta for CCSD(T)), on ωB97X-D3(BJ) structures, with a shared spin–orbit shift and, unless the value is vertical, zero-point energy. A member may never have been made. Each ion has the lowest form that any start reached. Other isomers weren't searched for, and may lie lower. The check that follows covers only the members that are marked as within it. On 16 measured thresholds of dissociative ionisation (of halomethanes, three hydrides and three carbonyls), ωB97M-V is off by a mean of 0.25 eV (2.1%), which passes the limit of 3% that was set beforehand, as do its trends."], "members": [{"member": "e⁻ + ScCl3(C2H4) → ScCl3⁺ + C2H4 + 2 e⁻ (L = C2H4, ethylene)", "ωB97M-V": 11.76, "PBE0-D3(BJ)": 11.56, "r²SCAN-D4": 11.49, "B2GP-PLYP-D3(BJ)": 11.83, "CCSD(T)": 11.95}, {"member": "e⁻ + ScCl3(CO) → ScCl3⁺ + CO + 2 e⁻ (L = CO, carbonyl)", "ωB97M-V": 11.57, "PBE0-D3(BJ)": 11.42, "r²SCAN-D4": 11.36, "B2GP-PLYP-D3(BJ)": 11.68, "CCSD(T)": 11.79}, {"member": "e⁻ + ScCl3(PH3) → ScCl3⁺ + PH3 + 2 e⁻ (L = PH3, phosphine)", "ωB97M-V": 11.8, "PBE0-D3(BJ)": 11.67, "r²SCAN-D4": 11.56, "B2GP-PLYP-D3(BJ)": 11.98, "CCSD(T)": 12.03}, {"member": "e⁻ + ScCl3(PMe3) → ScCl3⁺ + PMe3 + 2 e⁻ (L = PMe3, trimethylphosphine)", "ωB97M-V": 12.47, "PBE0-D3(BJ)": 12.39, "r²SCAN-D4": 12.25, "B2GP-PLYP-D3(BJ)": 12.67}, {"member": "e⁻ + ScCl3(AsH3) → ScCl3⁺ + AsH3 + 2 e⁻ (L = AsH3, arsine)", "ωB97M-V": 11.7, "PBE0-D3(BJ)": 11.55, "r²SCAN-D4": 11.43, "B2GP-PLYP-D3(BJ)": 11.89, "CCSD(T)": 11.9}, {"member": "e⁻ + ScCl3(NH3) → ScCl3⁺ + NH3 + 2 e⁻ (L = NH3, ammine)", "ωB97M-V": 12.49, "PBE0-D3(BJ)": 12.29, "r²SCAN-D4": 12.2, "B2GP-PLYP-D3(BJ)": 12.57, "CCSD(T)": 12.71}, {"member": "e⁻ + ScCl3(NHMe2) → ScCl3⁺ + HNMe2 + 2 e⁻ (L = NHMe2, dimethylamine)", "ωB97M-V": 12.73, "PBE0-D3(BJ)": 12.52, "r²SCAN-D4": 12.43, "B2GP-PLYP-D3(BJ)": 12.85, "CCSD(T)": 13.02}, {"member": "e⁻ + ScCl3(NMe3) → ScCl3⁺ + NMe3 + 2 e⁻ (L = NMe3, trimethylamine)", "ωB97M-V": 12.77, "PBE0-D3(BJ)": 12.55, "r²SCAN-D4": 12.46, "B2GP-PLYP-D3(BJ)": 12.92}, {"member": "e⁻ + ScCl3(py) → ScCl3⁺ + pyridine + 2 e⁻ (L = py, pyridine)", "ωB97M-V": 12.65, "PBE0-D3(BJ)": 12.45, "r²SCAN-D4": 12.37, "B2GP-PLYP-D3(BJ)": 12.8}, {"member": "e⁻ + ScCl3(NCMe) → ScCl3⁺ + MeCN + 2 e⁻ (L = NCMe, acetonitrile)", "ωB97M-V": 12.3, "PBE0-D3(BJ)": 12.11, "r²SCAN-D4": 12.04, "B2GP-PLYP-D3(BJ)": 12.41, "CCSD(T)": 12.55}, {"member": "e⁻ + ScCl3(OH2) → ScCl3⁺ + H2O + 2 e⁻ (L = OH2, aqua)", "ωB97M-V": 12.16, "PBE0-D3(BJ)": 11.93, "r²SCAN-D4": 11.88, "B2GP-PLYP-D3(BJ)": 12.22, "CCSD(T)": 12.37}, {"member": "e⁻ + ScCl3(OMe2) → ScCl3⁺ + Me2O + 2 e⁻ (L = OMe2, dimethyl ether)", "ωB97M-V": 12.43, "PBE0-D3(BJ)": 12.18, "r²SCAN-D4": 12.12, "B2GP-PLYP-D3(BJ)": 12.54, "CCSD(T)": 12.72}, {"member": "e⁻ + ScCl3(thf) → ScCl3⁺ + THF + 2 e⁻ (L = thf, tetrahydrofuran)", "ωB97M-V": 12.6, "PBE0-D3(BJ)": 12.35, "r²SCAN-D4": 12.3, "B2GP-PLYP-D3(BJ)": 12.73}, {"member": "e⁻ + ScCl3(SMe2) → ScCl3⁺ + Me2S + 2 e⁻ (L = SMe2, dimethyl sulfide)", "ωB97M-V": 12.26, "PBE0-D3(BJ)": 12.11, "r²SCAN-D4": 12.01, "B2GP-PLYP-D3(BJ)": 12.42, "CCSD(T)": 12.48}], "agreement": {"margin": 0.05, "all methods": {"on_each_member's_sign": {"agree": 14, "disagree": 0}, "on_each_pair's_order": {"agree": 81, "disagree": 1, "too_close_to_tell": 9}}, "PBE0-D3(BJ) against ωB97M-V": {"on_each_member's_sign": {"agree": 14, "disagree": 0}, "on_each_pair's_order": {"agree": 83, "disagree": 0, "too_close_to_tell": 8}, "mean_difference": -0.186, "mean_absolute_difference_as_percent_of_the_mean_size": 1.5, "mean_absolute_difference_in_changes_between_members_as_percent_of_their_mean_size": 11.8}, "r²SCAN-D4 against ωB97M-V": {"on_each_member's_sign": {"agree": 14, "disagree": 0}, "on_each_pair's_order": {"agree": 84, "disagree": 0, "too_close_to_tell": 7}, "mean_difference": -0.271, "mean_absolute_difference_as_percent_of_the_mean_size": 2.2, "mean_absolute_difference_in_changes_between_members_as_percent_of_their_mean_size": 7.8}, "B2GP-PLYP-D3(BJ) against ωB97M-V": {"on_each_member's_sign": {"agree": 14, "disagree": 0}, "on_each_pair's_order": {"agree": 82, "disagree": 1, "too_close_to_tell": 8}, "mean_difference": 0.13, "mean_absolute_difference_as_percent_of_the_mean_size": 1.1, "mean_absolute_difference_in_changes_between_members_as_percent_of_their_mean_size": 11.0}, "CCSD(T) against ωB97M-V": {"on_each_member's_sign": {"agree": 10, "disagree": 0}, "on_each_pair's_order": {"agree": 41, "disagree": 0, "too_close_to_tell": 4}, "mean_difference": 0.232, "mean_absolute_difference_as_percent_of_the_mean_size": 1.9, "mean_absolute_difference_in_changes_between_members_as_percent_of_their_mean_size": 8.4}}}, {"quantity": "the threshold at 0 K of dissociative attachment, with the electron on what remains, in eV", "methods_and_checks": ["A threshold is the least energy that an electron has to bring for the parts at rest, with no barrier or resonance calculated, and a negative one means that the step gives out energy. Single points in PySCF, in a triple-zeta basis with diffuse functions (quadruple zeta for CCSD(T)), on ωB97X-D3(BJ) structures, with a shared spin–orbit shift and, unless the value is vertical, zero-point energy. A member may never have been made. Each ion has the lowest form that any start reached. Other isomers weren't searched for, and may lie lower. Thresholds of attachment aren't checked against measurements."], "members": [{"member": "e⁻ + ScCl3(C2H4) → ScCl3⁻ + C2H4 (L = C2H4, ethylene)", "ωB97M-V": -1.1, "PBE0-D3(BJ)": -1.03, "r²SCAN-D4": -0.99, "B2GP-PLYP-D3(BJ)": -0.9, "CCSD(T)": -0.87}, {"member": "e⁻ + ScCl3(CO) → ScCl3⁻ + CO (L = CO, carbonyl)", "ωB97M-V": -1.29, "PBE0-D3(BJ)": -1.17, "r²SCAN-D4": -1.13, "B2GP-PLYP-D3(BJ)": -1.05, "CCSD(T)": -1.02}, {"member": "e⁻ + ScCl3(PH3) → ScCl3⁻ + PH3 (L = PH3, phosphine)", "ωB97M-V": -1.06, "PBE0-D3(BJ)": -0.91, "r²SCAN-D4": -0.93, "B2GP-PLYP-D3(BJ)": -0.75, "CCSD(T)": -0.79}, {"member": "e⁻ + ScCl3(PMe3) → ScCl3⁻ + PMe3 (L = PMe3, trimethylphosphine)", "ωB97M-V": -0.38, "PBE0-D3(BJ)": -0.2, "r²SCAN-D4": -0.24, "B2GP-PLYP-D3(BJ)": -0.06}, {"member": "e⁻ + ScCl3(AsH3) → ScCl3⁻ + AsH3 (L = AsH3, arsine)", "ωB97M-V": -1.16, "PBE0-D3(BJ)": -1.03, "r²SCAN-D4": -1.06, "B2GP-PLYP-D3(BJ)": -0.85, "CCSD(T)": -0.92}, {"member": "e⁻ + ScCl3(NH3) → ScCl3⁻ + NH3 (L = NH3, ammine)", "ωB97M-V": -0.36, "PBE0-D3(BJ)": -0.3, "r²SCAN-D4": -0.28, "B2GP-PLYP-D3(BJ)": -0.16, "CCSD(T)": -0.1}, {"member": "e⁻ + ScCl3(NHMe2) → ScCl3⁻ + HNMe2 (L = NHMe2, dimethylamine)", "ωB97M-V": -0.12, "PBE0-D3(BJ)": -0.07, "r²SCAN-D4": -0.05, "B2GP-PLYP-D3(BJ)": 0.12, "CCSD(T)": 0.21}, {"member": "e⁻ + ScCl3(NMe3) → ScCl3⁻ + NMe3 (L = NMe3, trimethylamine)", "ωB97M-V": -0.08, "PBE0-D3(BJ)": -0.04, "r²SCAN-D4": -0.03, "B2GP-PLYP-D3(BJ)": 0.19}, {"member": "e⁻ + ScCl3(py) → ScCl3⁻ + pyridine (L = py, pyridine)", "ωB97M-V": -0.21, "PBE0-D3(BJ)": -0.14, "r²SCAN-D4": -0.12, "B2GP-PLYP-D3(BJ)": 0.06}, {"member": "e⁻ + ScCl3(NCMe) → ScCl3⁻ + MeCN (L = NCMe, acetonitrile)", "ωB97M-V": -0.55, "PBE0-D3(BJ)": -0.48, "r²SCAN-D4": -0.45, "B2GP-PLYP-D3(BJ)": -0.32, "CCSD(T)": -0.26}, {"member": "e⁻ + ScCl3(OH2) → ScCl3⁻ + H2O (L = OH2, aqua)", "ωB97M-V": -0.69, "PBE0-D3(BJ)": -0.66, "r²SCAN-D4": -0.61, "B2GP-PLYP-D3(BJ)": -0.52, "CCSD(T)": -0.44}, {"member": "e⁻ + ScCl3(OMe2) → ScCl3⁻ + Me2O (L = OMe2, dimethyl ether)", "ωB97M-V": -0.43, "PBE0-D3(BJ)": -0.41, "r²SCAN-D4": -0.37, "B2GP-PLYP-D3(BJ)": -0.19, "CCSD(T)": -0.09}, {"member": "e⁻ + ScCl3(thf) → ScCl3⁻ + THF (L = thf, tetrahydrofuran)", "ωB97M-V": -0.25, "PBE0-D3(BJ)": -0.24, "r²SCAN-D4": -0.19, "B2GP-PLYP-D3(BJ)": 0.0}, {"member": "e⁻ + ScCl3(SMe2) → ScCl3⁻ + Me2S (L = SMe2, dimethyl sulfide)", "ωB97M-V": -0.6, "PBE0-D3(BJ)": -0.48, "r²SCAN-D4": -0.47, "B2GP-PLYP-D3(BJ)": -0.32, "CCSD(T)": -0.33}], "agreement": {"margin": 0.05, "all methods": {"on_each_member's_sign": {"agree": 10, "disagree": 3, "too_close_to_tell": 1}, "on_each_pair's_order": {"agree": 82, "disagree": 0, "too_close_to_tell": 9}}, "PBE0-D3(BJ) against ωB97M-V": {"on_each_member's_sign": {"agree": 13, "disagree": 0, "too_close_to_tell": 1}, "on_each_pair's_order": {"agree": 83, "disagree": 0, "too_close_to_tell": 8}, "mean_difference": 0.08, "mean_absolute_difference_as_percent_of_the_mean_size": 13.5, "mean_absolute_difference_in_changes_between_members_as_percent_of_their_mean_size": 12.7}, "r²SCAN-D4 against ωB97M-V": {"on_each_member's_sign": {"agree": 12, "disagree": 0, "too_close_to_tell": 2}, "on_each_pair's_order": {"agree": 84, "disagree": 0, "too_close_to_tell": 7}, "mean_difference": 0.0971, "mean_absolute_difference_as_percent_of_the_mean_size": 16.4, "mean_absolute_difference_in_changes_between_members_as_percent_of_their_mean_size": 8.3}, "B2GP-PLYP-D3(BJ) against ωB97M-V": {"on_each_member's_sign": {"agree": 10, "disagree": 3, "too_close_to_tell": 1}, "on_each_pair's_order": {"agree": 83, "disagree": 0, "too_close_to_tell": 8}, "mean_difference": 0.252, "mean_absolute_difference_as_percent_of_the_mean_size": 42.6, "mean_absolute_difference_in_changes_between_members_as_percent_of_their_mean_size": 11.0}, "CCSD(T) against ωB97M-V": {"on_each_member's_sign": {"agree": 9, "disagree": 1}, "on_each_pair's_order": {"agree": 41, "disagree": 0, "too_close_to_tell": 4}, "mean_difference": 0.275, "mean_absolute_difference_as_percent_of_the_mean_size": 37.4, "mean_absolute_difference_in_changes_between_members_as_percent_of_their_mean_size": 8.8}}}]}